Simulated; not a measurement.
{"formula": "LaCu2In", "space_group": "Pmma", "property": "orbital make-up of the electronic states", "method": {"name": "r²SCAN, with Löwdin's projections of the states", "program": "our DFT code", "known_error": "In our tests on 61 crystals, our DFT code and VASP agreed within 0.05 eV on a centre and 1 point on a share nine times in ten, but another choice of orbitals often changes a share by 10 to 60% of itself, and typically moves a centre by 0.1 eV, or by 0.3 for an early metal's d and 0.7 for a metal's p."}, "notes": ["Our DFT code projects the states on free atoms' orbitals, made orthogonal by Löwdin's method, and our own script averages over energy, so counts and shares are approximate.", "A shell's centre is the mean energy of the middle 80% of its filled states, over all its element's atoms, and its marks are the means around their 10% and 90% points. Its count includes its share of the bonds, so a formally empty shell has one too.", "Energies are from the Fermi level, and states are counted down to −12 eV, or −17 for La 5d, In 5s and In 5p. A shell may have gaps between its marks, so its centre is a mean and needn't be a level. Weight in a distant band can pull a mark far out, and the centre too.", "Densities of states are of both spins, and are converged to about 5%, except beside narrow peaks and in dips. Those at the Fermi level are averaged over about 0.1 eV, so beside a steep edge they take in its tail.", "The rest of the states lies in shells that aren't named, such as most elements' outer s, or in no orbital, as between the atoms. Most metals' empty p shells aren't projected on, so their neighbours' counts and shares take in part of that weight.", "The d shell of La is wide enough to take in part of the neighbours' states, so its weight in the filled states and at the Fermi level can be too high.", "The f shell of La is empty in the free atom, so its count is mixed in from other states, and its weight in the filled states and at the Fermi level depends much on the projection.", "These states are calculated without spin–orbit coupling, which would split In 5p."], "caution": "The crystal's structure or ground state is in some doubt; see the notes after the results.", "values": {"filled_shells": {"La 5d": {"electrons_per_atom": 2.4, "centre_eV": -2.11, "lower_mark_eV": -5.5, "upper_mark_eV": -0.2}, "La 4f": {"electrons_per_atom": 0.2, "centre_eV": -1.7, "lower_mark_eV": -4.1, "upper_mark_eV": -0.2}, "Cu 3d": {"electrons_per_atom": 9.7, "centre_eV": -3.03, "lower_mark_eV": -4.0, "upper_mark_eV": -2.1}, "In 5s": {"electrons_per_atom": 1.2, "centre_eV": -5.64, "lower_mark_eV": -7.3, "upper_mark_eV": -2.1}, "In 5p": {"electrons_per_atom": 2.2, "centre_eV": -2.13, "lower_mark_eV": -5.1, "upper_mark_eV": -0.3}}, "states_at_the_fermi_level_per_eV_per_atom": 0.73, "mean_states_per_eV_per_atom_in_ranges_from_the_fermi_level": {"−1.5 to 0 eV": 0.58, "−0.3 to 0 eV": 0.69, "0 to 0.3 eV": 0.62, "0 to 1.5 eV": 0.56}, "shares_at_the_fermi_level_percent": {"La 5d": 43, "In 5p": 26, "Cu 3d": 11, "La 4f": 3, "In 5s": 2, "the rest": 15}, "states_at_the_fermi_level_per_eV_per_atom_of_its_element": {"La 5d": 1.25, "La 4f": 0.096, "Cu 3d": 0.16, "In 5s": 0.059, "In 5p": 0.76}}, "structure": {"cell": {"a": 5.265, "b": 4.273, "c": 7.354}, "sites": [["La", "2e", 0.25, 0, 0.2998], ["Cu", "2b", 0, 0.5, 0], ["Cu", "2e", 0.25, 0, 0.9078], ["In", "2f", 0.25, 0.5, 0.6743]], "relaxed_in": "r²SCAN", "starting_structure": "a calculated one from the Alexandria database"}, "ground_state": {"method": "r²SCAN", "program": "our DFT code", "energy_above_hull_meV_per_atom": 35, "magnetic_order": "ferromagnetic", "kind_of_order_is_decided_in_this_method": false}, "notes_on_the_results": {"notes": ["Within 1.5 eV of the Fermi level the density of states, per eV and atom and averaged over about 0.1 eV, is highest (0.97) at +1.45 eV. Within 1.5 eV of the Fermi level it is lowest (0.38) at +1.00 eV.", "The remaining notes are on the crystal's structure and ground state.", "Learned potentials relaxed some other structures of this formula and put them higher, and DFT didn't calculate them, so one may still be lower.", "DFT often gives a metal weak moments that the real one lacks, so this one's may not be real."]}, "run_times": {"this_property": ["Our DFT code, r²SCAN single point with density of states, 2 runs (8 atoms, 1,755-point k-mesh for the density of states, spin-polarised): 50 s (280 k-points) and 80 s (1,040 k-points) on 16 vCPUs."]}}